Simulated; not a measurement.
{"formula": "CeGd3S4", "space_group": "C2/m", "property": "electric field gradients and quadrupole couplings", "method": {"name": "r²SCAN", "program": "dft", "known_error": "In our tests on 74 crystals, none a known magnet or with a U, 83 quadrupole couplings lay typically 10% from the measured ones, but small ones can be far off, and in four salts with nearly degenerate d orbitals Fe's Mössbauer splittings were mostly 1.6 to 3 times too large."}, "notes": ["The gradients are for atoms at rest. Vzz is the tensor's principal value of largest size. A coupling is the size of eQVzz/h, for the isotope's tabulated quadrupole moment Q (Stone, IAEA, INDC(NDS)-0833, 2021). A site's number counts its element's sites in the structure's order.", "Spin–orbit coupling is left out, which can move the gradients at and beside Ce and Gd. In our tests it moved some heavy elements' by next to nothing, and Bi's in Bi₂Se₃ by over half.", "The gradient at Gd1 and Gd2 is less sure than the known error says: in our tests on three metals, Gd's was 0.4 to 1.6 times the measured one.", "The gradients are those of the magnetic state, whose order, uneven filling of the orbitals or slight distortion can give a site a gradient or an asymmetry that the structure's symmetry forbids. Where it makes a site's atoms differ, the largest is given. An NQR line leaves out the hyperfine field of that order, which would split it.", "The remaining notes are on the crystal's structure and ground state.", "r²SCAN leaves the 4f electron of trivalent Ce at the Fermi level, which can make an insulator a metal. A partly filled 4f shell has several states in r²SCAN, and a calculation can end in one that is up to 0.1 eV per atom above the lowest.", "r²SCAN can give a metal moments that are too large, or that the real one lacks, and can choose the wrong order."], "caution": "Some of these results are doubtful; see the notes after them.", "values": {"sites": {"Ce": {"Vzz_1e21_V_per_m2": null}, "Gd1": {"Vzz_1e21_V_per_m2": -1.21, "asymmetry": 0.49, "isotope": "155Gd", "quadrupole_coupling_size_MHz": 37.1, "highest_NQR_line_MHz": 19.3}, "Gd2": {"Vzz_1e21_V_per_m2": -0.06, "asymmetry": 0.54, "isotope": "155Gd", "quadrupole_coupling_size_MHz": 1.8, "highest_NQR_line_MHz": 0.94}, "S1": {"Vzz_1e21_V_per_m2": -0.92, "asymmetry": 0.13, "Vzz_axis": "along its bonds to Ce and Gd", "isotope": "33S", "quadrupole_coupling_size_MHz": 1.54, "highest_NQR_line_MHz": 0.77}, "S2": {"Vzz_1e21_V_per_m2": 0.91, "asymmetry": 0.16, "Vzz_axis": "towards a neighbouring Gd", "isotope": "33S", "quadrupole_coupling_size_MHz": 1.53, "highest_NQR_line_MHz": 0.769}}}, "structure": {"cell": {"a": 13.279, "b": 3.98, "c": 6.901, "beta": 100.03}, "sites": [["Ce", "2a", 0, 0, 0], ["Gd", "2d", 0, 0.5, 0.5], ["Gd", "4i", 0.2515, 0, 0.7501], ["S", "4i", 0.1264, 0, 0.3821], ["S", "4i", 0.3703, 0, 0.13]], "relaxed_in": "r²SCAN", "starting_structure": "a guess, made by putting other elements into another crystal's structure, and relaxing or resizing it with learned potentials"}, "ground_state": {"method": "r²SCAN", "program": "dft", "energy_above_hull_meV_per_atom": 2, "magnetic_order": "ferrimagnetic", "kind_of_order_is_decided_in_this_method": false}, "notes_on_the_results": {"notes": ["In 10²¹ V/m², Vzz comes out as −1.34 (asymmetry 0.42) at Ce. That isn't given as a value, since the f shell may be partly filled, and this calculation can't be relied on for which of its orbitals are filled.", "By Löwdin's projections, S1's p orbital along the axis of Vzz holds 1.55 electrons, and the two across it 1.55 each on average; S2's p orbital along the axis of Vzz holds 1.55 electrons, and the two across it 1.55 each on average. These counts move charge from anions to cations, so they compare only between sites with like neighbours, and to about 0.03 electron. In our tests an imbalance of under 0.2 electron followed the gradient poorly.", "At Gd1 and Gd2, a coarser mesh of k-points may change the gradient by up to a quarter, or by 0.04 × 10²¹ V/m² where it is small.", "The remaining notes are on the crystal's structure and ground state.", "The magnetic order is undecided, since the lowest states are too close to rank with confidence."]}, "run_times": {"this_property": ["r²SCAN single point with electric field gradients, with its SCF unconverged, 4 runs (16 atoms, spin-polarised): from 6.6 min to 73 min (both of those: 280 k-points) on 16 vCPUs, summing to 2.8 h.", "r²SCAN single point with electric field gradients, 2 runs (16 atoms, spin-polarised): 31 min (280 k-points) and 52 min (512 k-points) on 32 vCPUs (Intel Xeon).", "r²SCAN single point, with its SCF unconverged (16 atoms, 280 k-points, spin-polarised): 14 min on 16 vCPUs (Intel Xeon).", "r²SCAN single point (16 atoms, 280 k-points, spin-polarised): 31 min on 32 vCPUs (Intel Xeon).", "Together these used 109 vCPU-hours."]}}